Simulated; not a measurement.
{"title": "A matched pair for the selective deposition of TaN: Ta(NtBu)(NMe₂)₃, with SiMe₃(NMe₂) as the inhibitor, on Mo(110) and on SiO₂", "precursor": "Ta(NtBu)(NMe₂)₃ [(tert-butylimido)tris(dimethylamido)tantalum]", "inhibitor": "SiMe₃(NMe₂) [(dimethylamino)trimethylsilane]", "co-reactant": "NH₃ [ammonia]", "series": ["Selective deposition: Ta(NtBu)(NMe₂)₃ [(tert-butylimido)tris(dimethylamido)tantalum], after SiMe₃(NMe₂) [(dimethylamino)trimethylsilane], on two surfaces. The first is each member in turn, and the second is amorphous SiO₂ with 4.1 OH per nm²", "Selective deposition: each precursor, after SiMe₃(NMe₂) [(dimethylamino)trimethylsilane], on two surfaces. The first is bare Mo(110), and the second is amorphous SiO₂ with 4.1 OH per nm²"], "method": "Plane-wave PAW DFT, on periodic slabs. Learned potentials quenched any glass and proposed the poses and paths, and r²SCAN+rVV10 refined the lowest, so it gives the structures, bond lengths and charges. The other functionals' energies are single points on those structures, with hybrids only where the slab has a gap. A lower pose or path may exist, and only a few sorts of first reaction were searched. On a layer those were up to three sorts at what is left of the surface, and one attack on the inhibitor.", "known_errors": "Such calculations failed our test of whether they predict a measured selectivity. A kinetic rule, which we fixed beforehand, turned their energies into a call of growth on one surface, on the other, or with no selectivity. It was right for 22 of 50 published cases (44%), where always saying “no selectivity” is right for 25. Of the 25 selective cases it got 6 and had 3 backwards, and it called 9 of the other 25 selective. Where all the functionals agreed it was right for 19 of 38. On 24 further cases it got 11, as does that same guess. This tests the slabs, the energies and that rule together, and says nothing of any one energy's accuracy. The simpler comparisons of rates that are given here weren't tested themselves, and neither they nor the methods' agreement should be read as a forecast of whether or where a film grows. Each surface is one small, ideal patch, which is taken to stay as it is. A rate is that of the most reactive site that was found, however scarce, so a face with few such sites can seem as reactive as one with many. Steps, grain boundaries, dirt, later reactions, the precursor's decomposition in the gas and the growth of nuclei are left out, so a ratio of first steps' rates isn't a film's selectivity. This method's transition states missed our check against measurements: r²SCAN+rVV10 put 18 of 19, mostly of small molecules on silicon and metals, lower against the gas than experiments do, and was off by 0.38 eV on average (76% of their mean size, or 3.7 decades in a rate at 250 °C), and rev-vdW-DF2 by 0.30 eV (59%). A second check judged r²SCAN+rVV10's mean errors by pass marks that we fixed beforehand. Its measurements are mostly of small molecules, and its desorptions mostly of weakly bound ones, near 200 K. The 55 free-energy barriers to desorption from metals were 22% off, mostly too high, which passes, but is no better than guessing one value for all (rev-vdW-DF2 was 30% off, mostly too low, and misses). Without Au and Ag r²SCAN+rVV10's error is 32%, which would miss. The 31 on bare oxides and graphite were 18% off, which passes (rev-vdW-DF2 was 29% off, and misses). The 20 prefactors of desorption were 1.5 decades off, mostly too high, which only just passes, but is no better than guessing one value for all. The 16 free-energy barriers to a first reaction on metals were 26% off, mostly too low, which misses (rev-vdW-DF2 was 26% off, mostly too low, and misses). The 14 free-energy barriers to a layer's decomposition on metals were 51% off, mostly too high, which misses, and is no better than guessing one value for all (rev-vdW-DF2 was 50% off, and misses). The worst was four times too high, in a perfect layer that left its fragments no free site, and 3 more layers gave no value. The 10 chances that a precursor reacts at a collision were 4.2 decades off, too high in 8, which misses, and is no better than guessing one value for all (rev-vdW-DF2 was 4.0 decades off, too high in 8, and misses). About half of those references are our estimates from the dose that saturates a face, whereas the calculation is for its best site. The 12 chances that H₂ or CH₄ reacts at a collision with a metal were 1.6 decades off, too high in 12, which passes (rev-vdW-DF2 was 1.0 decades off, too high in 10, and passes). The 43 full layers' densities were 27% off, which misses. On metals the outcome was right for 42 of 43 molecules that react on heating, and 18 of 27 that leave whole, which misses. Another 5 of its slowest cases hadn't ended. No rate was checked for a precursor of Mo, Ru or Hf, on a native oxide, or for any precursor on a layer. The SiO₂ slab isn't in its lowest form. The values here count from the slab as it was prepared, unless they say otherwise.", "definitions": "Energies are electronic ones, in eV, with no zero-point term. A binding energy, a top and a reaction energy count from the surface and the molecule apart, and are negative where they lie lower. A reaction's top is its highest saddle, or what stands in for one, and its products may lie higher still. Its barrier is that top above the whole molecule's bound state, as it's given. No barrier was searched between that state and the gas or a path's start, so the desorption barrier is taken as the binding's size. A reaction's values are those of the site where its path was followed, and its product may lie lower at another. A table of the fastest reaction's rates takes each method's own fastest at each temperature. But on a layer each reaction's way in from the gas was followed too, and gives the top where it's the harder step. A layer's loss counts from the intact layer, with any co-reactant apart. It's that of one of the better-held molecules, so a weaker one may go sooner, and the last ones later. A method that has no value for it is given r²SCAN+rVV10's in the fates. Those and the uptakes are a freshly dosed layer's, before any co-reactant. A star marks what is bound to the surface, and ·H a molecule or ligand that has taken up a hydrogen.", "rates": {"about": "Rates are by transition-state theory, from each named method's energies on r²SCAN+rVV10's structures, with a value for each temperature. The spread is the range of the methods' logarithms. rev-vdW-DF2 and optB88-vdW are close kin, so their agreement shows little. Gases are ideal, with their translation, rigid rotation, symmetry number and spin. Calculated vibrations are r²SCAN+rVV10's harmonic ones, of the whole molecule and of the surface's light atoms that it engages. A small imaginary one counts as real, and any under 50 cm⁻¹ is raised to that. Estimated vibrations come from a rule of ours, which turns a gas's rigid motions into soft vibrations and is fitted to calculated ones, so their prefactors are only typical ones. On 919 calculated states, most of them outside that fit, it misses the free energy's thermal part by 12% on average (about 13-fold in a rate at 280 °C), and by far more with bulky ligands, so it's shifted to match a like calculated state where there is one. For a bulky precursor that is bonded or reacting on an insulator's layer, that shift instead comes from fits of ours to how tightly its structure is held, made on about 4,000 calculated states. With each face left out in turn, they miss those states' thermal part by 5% on average (about threefold in a rate at 250 °C). They're less sure in the most crowded states, and at a top that is no saddle. On a conductor's layer the same fits are used, and are less sure, since they were made on insulators. They're corrected there by half of their mean miss on the clean face, for that precursor or else for others. Every site is taken to cover 0.2 nm², to match the calculated one, to ignore its neighbours and to trap each molecule that strikes it while it's empty. Desorption follows from that by detailed balance. “At once” marks a constant over kT/h, about 10¹³ s⁻¹, where this theory fails and no spread is given. A reaction's rate is how fast an unreacted site is converted for good, if that were its only reaction. A product can fall back until its by-product leaves, or until a further step uses it up, which is assumed to take a second. Only the time that a site spends unreacted is counted, so a rate can exceed that step's. A reaction with no barrier, whose product lies below the bound molecule, is taken straight from the gas, with no wait as that molecule, so its rate is an upper limit. A layer's group that leaves as a molecule counts as lost only once it's in the gas. An H atom that splits off an arriving molecule on a metal is assumed not to return. The rate includes the wait for a molecule, so it can't exceed the collisions, and methods that all reach that limit may still differ on the barrier. Tunnelling, other conformers and a weakly bound molecule's free gliding are left out, so the spread isn't the whole error. These are single steps on an ideal face, and not rates of growth.", "celsius": [150, 250, 350], "pressures_Pa": {"inhibitor": 100, "co-reactant": 100}}, "surfaces": {"Mo(110)": {"is": "bare Mo(110)", "work_function_eV": {"r²SCAN+rVV10": 4.74}}, "SiO₂": {"is": "amorphous SiO₂ with 4.1 OH per nm²", "note": "This is one patch of 1.5 nm² of one glass, whose sites differ from each other and from other patches'. It has strained small rings, and hollows about 5 Å deep.", "slab's_band_edges_from_the_vacuum_eV": {"r²SCAN+rVV10": {"highest_filled": -8.15, "lowest_empty": -1.93}, "HSE06-D3(BJ)": {"highest_filled": -9.09, "lowest_empty": -1.75}}}}, "precursor_on_the_clean_surfaces": {"Mo(110)": {"cell": "1.12 nm², 64 atoms before the gas, 3×3 k-points and 510 eV", "whole_molecule": {"held_by": "4 bonds between its Ta and the face's Mo and 3 bonds between its N and the face's Mo", "shortest_distances_Å": {"its Ta to the face's Mo": 2.68, "its N to the face's Mo": 2.04}, "its_most_stretched_bond": "Ta–N, by 15%", "bader_charge_of_the_bound_molecule_e": -0.97, "binding_energy_eV": {"r²SCAN+rVV10": -4.12, "rev-vdW-DF2": -3.64, "optB88-vdW": -3.7, "spread": "0.48 eV (12%)"}, "vibrations": "calculated", "desorption": {"log10_prefactor_per_second_at_250_C": 23.4, "log10_rate_constant_per_second": {"r²SCAN+rVV10": [-25.9, -16.4], "rev-vdW-DF2": [-20.1, -11.8, -6.1], "optB88-vdW": [-20.9, -12.4, -6.6]}}}, "fastest_reaction_by_r²SCAN+rVV10_at_250_C": {"equation": "Ta(NtBu)(NMe₂)₃ → C₁₀H₂₆N₄Ta* + H*, by C–H scission", "doubts": ["Some of these results are doubtful; see the notes after them."], "sort": "scission of one of its C–H bonds", "lengths_at_its_top_Å": {"C–H, parting": 1.39}, "bader_charge_of_the_gas's_atoms_at_its_end_e": -1.78, "reaction_energy_eV": {"r²SCAN+rVV10": -4.94, "rev-vdW-DF2": -4.32, "optB88-vdW": -4.21, "spread": "0.73 eV (15%)"}, "vibrations": "calculated and estimated", "log10_prefactor_per_second_at_250_C": 13.3, "notes_on_the_results": {"doubts": ["On its path the molecule comes near its periodic image, so the values include that contact.", "Its reaction energy is that of a lower form of the product, to which no way was calculated."]}}, "other_reactions": [{"equation": "Ta(NtBu)(NMe₂)₃ → Ta(NtBu)(NMe₂)₂* + NMe₂*", "r²SCAN+rVV10": {"reaction_energy_eV": -4.5}}, {"equation": "Ta(NtBu)(NMe₂)₃ → Ta(NMe₂)₃* + NtBu*", "doubts": ["Some of these results are doubtful; see the notes after them."], "r²SCAN+rVV10": {"reaction_energy_eV": -4.83}, "notes_on_the_results": {"doubts": ["On its path the molecule comes near its periodic image, so the values include that contact.", "Its reaction energy is that of a lower form of the product, to which no way was calculated."]}}]}, "SiO₂": {"cell": "1.45 nm², 101 atoms before the gas, 1×1 k-points and 540 eV", "whole_molecule": {"held_by": "1 hydrogen bond between its N and the face's H", "shortest_distances_Å": {"its N to the face's H": 1.63}, "its_most_stretched_bond": "Ta–N, by 3%", "bader_charge_of_the_bound_molecule_e": 0.14, "binding_energy_eV": {"r²SCAN+rVV10": -1.41, "rev-vdW-DF2": -1.31, "optB88-vdW": -1.71, "HSE06-D3(BJ)": -1.52, "ωB97M-V": -1.38, "spread": "0.40 eV (28%)"}, "vibrations": "calculated", "desorption": {"log10_prefactor_per_second_at_250_C": 20.2, "log10_rate_constant_per_second": {"r²SCAN+rVV10": [4.3, 7.4, 9.4], "rev-vdW-DF2": [5.4, 8.3, 10.2], "optB88-vdW": [0.7, 4.4, 6.9], "HSE06-D3(BJ)": [2.9, 6.3, 8.5], "ωB97M-V": [4.6, 7.6, 9.6], "spread": [4.7, 3.9, 3.3]}}}, "fastest_reaction_by_r²SCAN+rVV10_at_250_C": {"equation": "O–H* + Ta(NtBu)(NMe₂)₃ → O–Ta(NtBu)(NMe₂)₂* + HNMe₂", "doubts": ["Some of these results are doubtful; see the notes after them."], "sort": "exchange of its NMe₂ with the face's O–H", "lengths_at_its_top_Å": {"O–H, parting": 1.55, "H–N, forming": 1.07, "Ta–O, forming": 3.28}, "reaction_energy_with_the_by_product_in_the_gas_eV": {"r²SCAN+rVV10": -1.34, "rev-vdW-DF2": -1.25, "optB88-vdW": -1.52, "HSE06-D3(BJ)": -1.52, "ωB97M-V": -1.43, "spread": "0.27 eV (20%)"}, "the_same_with_the_product_settled_to_a_lower_form_which_the_rates_do_not_use_eV": {"r²SCAN+rVV10": -1.51, "rev-vdW-DF2": -1.41, "optB88-vdW": -1.68, "HSE06-D3(BJ)": -1.66, "ωB97M-V": -1.52, "spread": "0.27 eV (18%)"}, "desorption_barrier_of_the_by_product_eV": {"r²SCAN+rVV10": 0.79, "rev-vdW-DF2": 0.67, "optB88-vdW": 0.79, "HSE06-D3(BJ)": 0.67, "ωB97M-V": 0.8, "spread": "0.13 eV (16%)"}, "vibrations": "calculated", "log10_prefactor_per_second_at_250_C": 12.2, "notes_on_the_results": {"doubts": ["Another proposed path, which might be lower, came to nothing in DFT.", "Its saddle is very loose, or another motion's."]}}, "other_reactions": [{"equation": "O–H* + Ta(NtBu)(NMe₂)₃ → O–Ta(NHtBu)(NMe₂)₃*", "r²SCAN+rVV10": {"reaction_energy_eV": -2.49}, "notes_on_the_results": {"doubts": ["No barrier was found."]}}]}}, "inhibitor_on_the_clean_surfaces": {"Mo(110)": {"cell": "1.12 nm², 64 atoms before the gas, 3×3 k-points and 510 eV", "whole_molecule": {"held_by": "1 bond between its N and the face's Mo", "shortest_distances_Å": {"its N to the face's Mo": 2.45}, "its_most_stretched_bond": "Si–N, by 5%", "bader_charge_of_the_bound_molecule_e": -0.12, "binding_energy_eV": {"r²SCAN+rVV10": -1.33, "rev-vdW-DF2": -1.1, "optB88-vdW": -1.15, "spread": "0.23 eV (17%)"}, "vibrations": "calculated", "desorption": {"log10_prefactor_per_second_at_250_C": 18.6, "log10_rate_constant_per_second": {"r²SCAN+rVV10": [3.2, 6.1, 8.1], "rev-vdW-DF2": [5.9, 8.4], "optB88-vdW": [5.3, 7.9, 9.6]}}}, "fastest_reaction_by_r²SCAN+rVV10_at_250_C": {"equation": "SiMe₃(NMe₂) → C₅H₁₄NSi* + H*, by C–H scission", "doubts": ["Some of these results are doubtful; see the notes after them."], "sort": "scission of one of its C–H bonds", "lengths_at_its_top_Å": {"C–H, parting": 1.43}, "bader_charge_of_the_gas's_atoms_at_its_end_e": -1.11, "reaction_energy_eV": {"r²SCAN+rVV10": -2.35, "rev-vdW-DF2": -2.03, "optB88-vdW": -1.97, "spread": "0.38 eV (16%)"}, "vibrations": "calculated", "log10_prefactor_per_second_at_250_C": 12.0, "notes_on_the_results": {"doubts": ["Its reaction energy is that of a lower form of the product, to which no way was calculated."]}}, "other_reactions": [{"equation": "SiMe₃(NMe₂) → SiC₄H₁₂N* + CH₃*", "doubts": ["Some of these results are doubtful; see the notes after them."], "r²SCAN+rVV10": {"reaction_energy_eV": -2.36}, "notes_on_the_results": {"doubts": ["Its reaction energy is that of a lower form of the product, to which no way was calculated."]}}, {"equation": "SiMe₃(NMe₂) → SiMe₃* + NMe₂*", "doubts": ["Some of these results are doubtful; see the notes after them."], "r²SCAN+rVV10": {"reaction_energy_eV": -2.42}, "notes_on_the_results": {"doubts": ["No path was found.", "On its path the molecule comes near its periodic image, so the values include that contact."]}}]}, "SiO₂": {"cell": "1.45 nm², 101 atoms before the gas, 1×1 k-points and 540 eV", "whole_molecule": {"held_by": "1 hydrogen bond between its N and the face's H", "shortest_distances_Å": {"its N to the face's H": 1.61}, "its_most_stretched_bond": "Si–N, by 3%", "bader_charge_of_the_bound_molecule_e": 0.12, "binding_energy_eV": {"r²SCAN+rVV10": -1.08, "rev-vdW-DF2": -1.06, "optB88-vdW": -1.3, "HSE06-D3(BJ)": -1.18, "ωB97M-V": -1.06, "spread": "0.24 eV (22%)"}, "vibrations": "calculated", "desorption": {"log10_prefactor_per_second_at_250_C": 18.4, "log10_rate_constant_per_second": {"r²SCAN+rVV10": [6.5, 8.8, 10.3], "rev-vdW-DF2": [6.8, 9.0, 10.5], "optB88-vdW": [4.0, 6.7, 8.6], "HSE06-D3(BJ)": [5.4, 7.9, 9.6], "ωB97M-V": [6.9, 9.1, 10.6], "spread": [2.9, 2.4, 2.0]}}}, "fastest_reaction_by_r²SCAN+rVV10_at_250_C": {"equation": "O–H* + SiMe₃(NMe₂) → O–SiMe₃* + HNMe₂", "doubts": ["Some of these results are doubtful; see the notes after them."], "sort": "exchange of its NMe₂ with the face's O–H", "lengths_at_its_top_Å": {"O–H, parting": 2.16, "H–N, forming": 1.02, "Si–O, forming": 1.93}, "reaction_energy_with_the_by_product_in_the_gas_eV": {"r²SCAN+rVV10": -0.99, "rev-vdW-DF2": -0.92, "optB88-vdW": -1.02, "HSE06-D3(BJ)": -1.01, "ωB97M-V": -1.0, "spread": "0.10 eV (10%)"}, "desorption_barrier_of_the_by_product_eV": {"r²SCAN+rVV10": 0.51, "rev-vdW-DF2": 0.47, "optB88-vdW": 0.66, "HSE06-D3(BJ)": 0.54, "ωB97M-V": 0.54, "spread": "0.19 eV (37%)"}, "vibrations": "calculated", "log10_prefactor_per_second_at_250_C": 12.1, "notes_on_the_results": {"doubts": ["An approximate top stands in for its transition state, so its rate is rough.", "Its top is a saddle that a separate search of ours found, and wasn't converged again here."]}}}}, "inhibitor_layers": {"Mo(110)": {"form": "a layer of SiC₅H₁₄N from SiMe₃(NMe₂), held by C–Mo and N–Mo bonds (SiMe₃(NMe₂) → SiC₅H₁₄N* + ½ H₂)", "molecules_in_the_cell": 3, "molecules_per_nm2": 2.0, "height_Å": 5.5, "bonds_to_the_face": {"C–Mo": {"mean_Å": 2.36}, "N–Mo": {"for_each_molecule": 1.0, "mean_Å": 2.44}}, "share_of_the_face_hidden_from_above": 0.82, "widest_opening_from_above_Å": 1.9, "widest_opening_with_one_missing_Å": 7.2, "energy_of_adding_the_first_eV": {"r²SCAN+rVV10": -1.64, "rev-vdW-DF2": -1.46, "optB88-vdW": -1.42, "spread": "0.22 eV (13%)"}, "loss_by_heat": {"equation": "C₅H₁₄NSi* → CH₂* + C₄H₁₂NSi*", "doubts": ["Only the scission of one of each molecule's Si–C bonds was searched. Its other bonds may part far sooner.", "Some of these results are doubtful; see the notes after them."], "reaction_energy_eV": {"r²SCAN+rVV10": -0.34, "rev-vdW-DF2": -0.27, "optB88-vdW": -0.13, "spread": "0.21 eV (62%)"}, "vibrations": "calculated and estimated", "log10_rate_of_crossing_its_top_per_molecule_per_second": {"r²SCAN+rVV10": [9.5, 10.1, 10.5], "rev-vdW-DF2": [9.8, 10.3, 10.7], "optB88-vdW": [8.6, 9.4, 9.9], "spread": [1.2, 0.9, 0.8]}, "notes_on_the_results": {"doubts": ["By r²SCAN+rVV10 at 250 °C its product mostly falls back, so its rate of crossing is an upper limit on its decomposing by this path.", "In C₅H₁₄NSi* → CH₂* + C₄H₁₂NSi* nothing was followed to the gas. Its products lie where the path ended, which may be far above their lowest places. So the molecule may decompose nearly as fast as it crosses that top."]}}}, "SiO₂": {"form": "a layer of SiC₃H₉ from SiMe₃(NMe₂), held by Si–O bonds, in place of some of the face's H (SiMe₃(NMe₂) + H* → SiC₃H₉* + C₂H₇N)", "molecules_in_the_cell": 4, "molecules_per_nm2": 2.8, "height_Å": 3.1, "bonds_to_the_face": {"Si–O": {"for_each_molecule": 1.0, "mean_Å": 1.67}}, "share_of_the_face_hidden_from_above": 0.79, "widest_opening_from_above_Å": 3.2, "widest_opening_with_one_missing_Å": 5.1, "face's_protons_left_in_the_cell": {"O–H": 2}, "energy_of_adding_the_first_eV": {"r²SCAN+rVV10": -1.06, "rev-vdW-DF2": -0.97, "optB88-vdW": -1.11, "HSE06-D3(BJ)": -1.12, "ωB97M-V": -1.06, "spread": "0.15 eV (14%)"}, "loss_by_heat": {"equation": "C₃H₉OSi* + H* → C₃H₁₀OSi", "doubts": ["Some of these results are doubtful; see the notes after them."], "reaction_energy_with_the_by_product_in_the_gas_eV": {"r²SCAN+rVV10": 2.16, "rev-vdW-DF2": 1.95, "optB88-vdW": 2.21, "HSE06-D3(BJ)": 2.31, "ωB97M-V": 2.17, "spread": "0.36 eV (17%)"}, "vibrations": "calculated and estimated", "log10_rate_per_molecule_per_second": {"r²SCAN+rVV10": [-5.6, -1.4, 1.1], "rev-vdW-DF2": [-3.7, -0.4, 1.9], "optB88-vdW": [-6.0, -1.5, 1.2], "HSE06-D3(BJ)": [-7.2, -2.5, 0.2], "ωB97M-V": [-5.7, -1.7, 0.8], "spread": [3.5, 2.1, 1.7]}, "notes_on_the_results": {"doubts": ["Its top has no imaginary vibration among the atoms that were moved, so it's very flat, or needs more of the face to move.", "A path with a saddle 0.28 eV lower was passed over, for its poorer product or its other stages.", "The step C₃H₉OSi* + H* → C₃H₁₀OSi uses up a cell's 2 remaining acidic H, so by itself it can take at most 2 of its 4 molecules, and only thins the layer.", "The layer is crowded, in that its weakest molecule gains 0.4 eV less than a lone one in r²SCAN+rVV10. Any one molecule's loss can relieve that, so a fast loss may only thin the layer."]}}, "loss_by_NH₃": {"equation": "C₃H₉Si* + NH₃ → C₃H₁₁NSi + H*", "doubts": ["Some of these results are doubtful; see the notes after them."], "reaction_energy_with_the_by_product_in_the_gas_eV": {"rev-vdW-DF2": 1.04, "optB88-vdW": 1.29, "HSE06-D3(BJ)": 1.15, "ωB97M-V": 1.1}, "vibrations": "calculated", "log10_rate_per_molecule_per_second": {"optB88-vdW": [-10.6, -8.4, -6.9], "HSE06-D3(BJ)": [-11.3, -8.9, -7.3], "ωB97M-V": [-11.2, -8.9, -7.3]}, "notes_on_the_results": {"doubts": ["The layer is crowded, in that its weakest molecule gains 0.4 eV less than a lone one in r²SCAN+rVV10. Any one molecule's loss can relieve that, so a fast loss may only thin the layer."]}}}}, "precursor_on_a_full_layer": {"Mo(110)": {"note": "These take the layer as given, though r²SCAN+rVV10 doesn't show it to stay at 150 or 250 or 350 °C.", "cell": "1.54 nm², with 151 atoms in the slab and its layer, 2×2 k-points and a cutoff of 510 eV", "not_searched": ["The clean face's reaction Ta(NtBu)(NMe₂)₃ → Ta(NMe₂)₃* + NtBu* wasn't searched here."], "whole_molecule": {"held_by": "no bond or hydrogen bond, going by distances", "shortest_distances_Å": {"its H to the face's Mo": 2.79}, "height_of_its_Ta_above_the_undisturbed_layer's_highest_heavy_atom_Å": 1.6, "bader_charge_of_the_bound_molecule_e": -0.05, "binding_energy_eV": {"r²SCAN+rVV10": -0.67, "rev-vdW-DF2": -0.52, "optB88-vdW": -0.93, "spread": "0.41 eV (61%)"}, "vibrations": "estimated", "desorption": {"log10_rate_constant_per_second": {"r²SCAN+rVV10": ["at once", "at once", "at once"], "rev-vdW-DF2": ["at once", "at once", "at once"], "optB88-vdW": [11.9, "at once"]}}}, "fastest_reaction_by_r²SCAN+rVV10_at_250_C": {"equation": "Ta(NtBu)(NMe₂)₃ → C₁₀H₂₆N₄Ta* + H*, by C–H scission", "doubts": ["Some of these results are doubtful; see the notes after them."], "sort": "scission of one of its C–H bonds", "lengths_at_its_top_Å": {"C–H, parting": 1.78}, "reaction_energy_eV": {"r²SCAN+rVV10": 0.06, "rev-vdW-DF2": 0.31, "optB88-vdW": 0.02, "spread": "0.29 eV"}, "vibrations": "estimated", "log10_prefactor_per_second_at_250_C": 12.0, "notes_on_the_results": {"doubts": ["By r²SCAN+rVV10 at 250 °C its H could return within a second, so its rate holds only if that H is carried off.", "Its product has a TaC₁₀H₂₆N₄ with no bond to the face or the layer. Whether that would stay wasn't calculated."]}}, "other_reactions": [{"equation": "[C₅H₁₄NSi]* + Ta(NtBu)(NMe₂)₃ → NMe₂* + [C₅H₁₄NSi]Ta(NtBu)(NMe₂)₂*, where the inhibitor's group is in square brackets", "doubts": ["Some of these results are doubtful; see the notes after them."], "r²SCAN+rVV10": {"reaction_energy_eV": 0.12}, "notes_on_the_results": {"doubts": ["Its saddle wasn't followed down to the reactants and the products."]}}]}, "SiO₂": {"note": "These take the layer as given, though r²SCAN+rVV10 doesn't show it to stay at 350 °C.", "cell": "1.45 nm², with 149 atoms in the slab and its layer, 1×1 k-points and a cutoff of 540 eV", "whole_molecule": {"held_by": "no bond or hydrogen bond, going by distances", "shortest_distances_Å": {"its Ta to an inhibitor's H": 3.14}, "height_of_its_Ta_above_the_undisturbed_layer's_highest_heavy_atom_Å": 2.9, "bader_charge_of_the_bound_molecule_e": 0.01, "binding_energy_eV": {"r²SCAN+rVV10": -0.67, "rev-vdW-DF2": -0.59, "optB88-vdW": -0.94, "HSE06-D3(BJ)": -0.76, "ωB97M-V": -0.79, "spread": "0.35 eV (52%)"}, "vibrations": "estimated", "desorption": {"log10_rate_constant_per_second": {"r²SCAN+rVV10": ["at once", "at once", "at once"], "rev-vdW-DF2": ["at once", "at once", "at once"], "optB88-vdW": [11.9, 13.1], "HSE06-D3(BJ)": [12.0, "at once", "at once"], "ωB97M-V": [11.7, "at once", "at once"]}}}, "other_reactions": [{"equation": "O–H* + Ta(NtBu)(NMe₂)₃ → O–Ta(NHtBu)(NMe₂)₃*", "r²SCAN+rVV10": {"reaction_energy_eV": 1.03}, "notes_on_the_results": {"doubts": ["At 250 °C its product mostly falls back."]}}]}}, "precursor_on_a_layer_with_one_molecule_missing": {"Mo(110)": {"note": "These take the layer as given, though r²SCAN+rVV10 doesn't show it to stay at 150 or 250 or 350 °C.", "cell": "1.54 nm², with 130 atoms in the slab and its layer, 2×2 k-points and a cutoff of 510 eV", "not_searched": ["No further reaction was searched, since in the learned potential the precursor reacts freely with the face itself."], "whole_molecule": {"held_by": "bonding of its Ta to the face's Mo and bonding of its N to the face's Mo", "shortest_distances_Å": {"its N to the face's Mo": 2.28, "its Ta to the face's Mo": 2.95}, "height_of_its_Ta_above_the_undisturbed_layer's_highest_heavy_atom_Å": -2.1, "bader_charge_of_the_bound_molecule_e": -0.52, "binding_energy_eV": {"r²SCAN+rVV10": -2.63, "rev-vdW-DF2": -2.24, "optB88-vdW": -2.48, "spread": "0.39 eV (15%)"}, "vibrations": "estimated", "desorption": {"log10_prefactor_per_second_at_250_C": 23.6, "log10_rate_constant_per_second": {"r²SCAN+rVV10": [-7.2, -1.3, 2.7], "rev-vdW-DF2": [-2.6, 2.4, 5.8], "optB88-vdW": [-5.4, 0.1, 3.9], "spread": [4.6, 3.7, 3.1]}}}, "fastest_reaction_by_r²SCAN+rVV10_at_250_C": {"equation": "Ta(NtBu)(NMe₂)₃ → Ta(NtBu)(NMe₂)₂* + NMe₂*", "doubts": ["Some of these results are doubtful; see the notes after them."], "sort": "scission of its Ta–NMe₂ bond", "lengths_at_its_top_Å": {"Ta–N, parting": 2.99}, "reaction_energy_eV": {"r²SCAN+rVV10": -2.38, "rev-vdW-DF2": -1.96, "optB88-vdW": -2.21, "spread": "0.42 eV (18%)"}, "vibrations": "estimated", "log10_prefactor_per_second_at_250_C": 13.3, "notes_on_the_results": {"doubts": ["By r²SCAN+rVV10 at 250 °C its product mostly falls back, so its rate rests on the assumed further step, and would be higher if that is quicker, as when its parts move apart on the metal or one of them desorbs."]}}}, "SiO₂": {"note": "These take the layer as given, though r²SCAN+rVV10 doesn't show it to stay at 350 °C.", "cell": "1.45 nm², with 137 atoms in the slab and its layer, 1×1 k-points and a cutoff of 540 eV", "whole_molecule": {"held_by": "no bond or hydrogen bond, going by distances", "shortest_distances_Å": {"its H to an inhibitor's H": 2.23}, "height_of_its_Ta_above_the_undisturbed_layer's_highest_heavy_atom_Å": 1.9, "bader_charge_of_the_bound_molecule_e": 0.01, "binding_energy_eV": {"r²SCAN+rVV10": -0.76, "rev-vdW-DF2": -0.69, "optB88-vdW": -1.07, "HSE06-D3(BJ)": -0.89, "ωB97M-V": -0.87, "spread": "0.38 eV (50%)"}, "vibrations": "estimated", "desorption": {"log10_rate_constant_per_second": {"r²SCAN+rVV10": [12.0, "at once", "at once"], "rev-vdW-DF2": [12.9, "at once", "at once"], "optB88-vdW": [8.3, 10.5, 12.0], "HSE06-D3(BJ)": [10.5, 12.3, "at once"], "ωB97M-V": [10.7, 12.5, "at once"], "spread": [4.6, null, null]}}}, "fastest_reaction_by_r²SCAN+rVV10_at_250_C": {"equation": "O–H* + Ta(NtBu)(NMe₂)₃ → O–Ta(NtBu)(NMe₂)₂* + HNMe₂", "doubts": ["Some of these results are doubtful; see the notes after them."], "sort": "exchange of its NMe₂ with the face's O–H", "lengths_at_its_top_Å": {"O–H, parting": 1.25, "H–N, forming": 1.25, "Ta–O, forming": 3.82}, "reaction_energy_with_the_by_product_in_the_gas_eV": {"r²SCAN+rVV10": -0.88, "rev-vdW-DF2": -0.69, "optB88-vdW": -1.08, "HSE06-D3(BJ)": -0.95, "ωB97M-V": -1.06, "spread": "0.39 eV (44%)"}, "desorption_barrier_of_the_by_product_eV": {"r²SCAN+rVV10": 0.76, "rev-vdW-DF2": 0.63, "optB88-vdW": 0.8, "HSE06-D3(BJ)": 0.63, "ωB97M-V": 0.83, "spread": "0.20 eV (26%)"}, "vibrations": "calculated and estimated", "log10_prefactor_per_second_at_250_C": 12.2, "notes_on_the_results": {"doubts": ["Other bonds changed too, or an inhibitor was pushed up, and the energies include that."]}}, "other_reactions": [{"equation": "O–H* + Ta(NtBu)(NMe₂)₃ → O–Ta(NHtBu)(NMe₂)₃*", "r²SCAN+rVV10": {"reaction_energy_eV": -1.29}, "notes_on_the_results": {"doubts": ["At 250 °C its product mostly falls back."]}}]}}, "comparison": {"about": "These are calculated steps on ideal slabs, and no forecast of whether or where a film grows, even where the methods agree. A rule that we built on such steps called 22 of 50 published cases of selective deposition rightly (44%), where always saying “no selectivity” gets 25. What follows comes from the same states as the rates above. The precursor's uptake is how often an empty site gains it for at least a second. Where the bound molecule stays that long, every collision is assumed to count, less any that a calculated saddle before that state turns back. Otherwise it's the collisions times the chance of its likeliest reaction that leaves its central atom there. It has a range where a product can fall back or carry that atom off, or where the whole molecule, if it ignored its neighbours, would fill most sites but leaves within a second, as the further step that uses that state up takes a second or no time. Where r²SCAN+rVV10 has a by-product leave within that second, its calculated exit is the further step, and gives no range. By our own criterion the inhibitor stays where a lone molecule takes the layer's form within 100 s at 100 Pa, and then can't return to the gas within a second. A form that loses an H to a metal, or an acidic one to a bare metallic nitride's N or a metal's adsorbed O (whose hop to the metal is assumed), stays instead unless it's over 0.2 eV uphill in free energy, with that H adsorbed or gone as H₂ at 0.1 Pa, and always where we lack the H's energy. The layer is then taken to be complete, unless heat removes one of its molecules, or takes one over the top of a scission on a metal (other than a β hydrogen's), within a second, which may only thin it, and the precursor then has no rate. Nor has it where a form that wouldn't last crosses such a top, or loses one of two fragments other than H, sooner than it returns to the gas. Otherwise, where no form stays the surface is taken to be clean, though a few molecules may still break there, and where only another form does, whose layer wasn't calculated, the precursor has no rate. A layer is full by our own cut-off on what a further molecule gains, and a missing molecule's site is as it was before the inhibitor came. Further bonds, cross-links and reactions of a molecule's leftover ligands are left out, and only a few sorts of loss were searched. A form that has given off a by-product is assumed not to return, though on a hydroxylated oxide it might, by taking a neighbouring OH's proton.", "the_inhibitor's_fate": {"Mo(110)": {"note": "These leave out a possible way of decomposing, which wasn't searched.", "r²SCAN+rVV10": ["thins or decomposes", "thins or decomposes", "thins or decomposes"], "rev-vdW-DF2": ["thins or decomposes", "thins or decomposes", "thins or decomposes"], "optB88-vdW": ["thins or decomposes", "thins or decomposes", "thins or decomposes"]}, "SiO₂": {"r²SCAN+rVV10": ["stays", "stays", "is thinned by heat"], "rev-vdW-DF2": ["stays", "stays", "is thinned by heat"], "optB88-vdW": ["stays", "stays", "is thinned by heat"], "HSE06-D3(BJ)": ["stays", "stays", "is thinned by heat"], "ωB97M-V": ["stays", "stays", "is thinned by heat"]}}, "log10_of_the_precursor's_uptake_on_Mo(110)_over_that_on_SiO₂": {"without the inhibitor": {"r²SCAN+rVV10": [0.0, 0.0, 0.1], "rev-vdW-DF2": [0.0, 0.0, 0.1], "optB88-vdW": [0.0, 0.0, 0.0], "spread": [0.0, 0.0, 0.1]}}, "at_250_C": {"the inhibitor": "By r²SCAN+rVV10, on Mo(110) the inhibitor thins or decomposes, and on SiO₂ it stays. On Mo(110) heat breaks up a better-held molecule of the layer in very roughly 10^-10 s (C₅H₁₄NSi* → CH₂* + C₄H₁₂NSi*, -0.3 eV), though its fragments may rejoin. What that leaves can differ from the calculated gap. On SiO₂ the inhibitor's own barrier is rough, as its top is no saddle. On SiO₂ heat removes a better-held molecule of the layer in very roughly 10^1 s (C₃H₉OSi* + H* → C₃H₁₀OSi, +2.2 eV), but that uses up the acidic H, and so only thins it. What that leaves can differ from the calculated gap. On SiO₂ one more molecule would still lower the free energy, by about 0.5 eV. On SiO₂ our full layer is denser than most measured trimethylsilyl layers on silica, so a real one may block far less.", "without the inhibitor": "By r²SCAN+rVV10, on Mo(110) the precursor binds by 4.1 eV and stays, and is assumed to be taken up at every collision, which is an upper limit, as any barrier on its way in is left out. On SiO₂ the precursor is taken up by reacting (O–H* + Ta(NtBu)(NMe₂)₃ → O–Ta(NtBu)(NMe₂)₂* + HNMe₂), at about 10^4 s⁻¹. Its calculated uptake is within tenfold on the two by all 3 methods. It's over 1 s⁻¹ on both by all 3 methods."}}, "run_times": {"about": "Measured hours of all the calculations that this pair draws on, most of which other records share. A card is a GPU.", "programs": ["dft", "dft", "PET-MAD-S 1.6.0", "dft-python", "simple-dftd3 1.7"], "r²SCAN+rVV10": {"core_hours": 1865.7}, "rev-vdW-DF2": {"core_hours": 176.34}, "optB88-vdW": {"core_hours": 185.51}, "HSE06-D3(BJ)": {"core_hours": 62.64, "card_hours": 0.14}, "ωB97M-V": {"core_hours": 275.03, "card_hours": 0.24}, "searches, and other runs": {"core_hours": 728.95, "card_hours": 0.29}}}